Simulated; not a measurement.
{"formula": "V4W5Mo2", "space_group": "C2/m", "property": "electric field gradients and quadrupole couplings", "method": {"name": "r²SCAN", "program": "dft", "known_error": "In our tests on 74 crystals, 83 quadrupole couplings of various elements lay typically 10% from the measured ones, and within 25% four times in five, though small ones can be far off."}, "notes": ["The gradients are for atoms at rest. Vzz is the tensor's principal value of largest size. A coupling is the size of eQVzz/h, for the isotope's tabulated quadrupole moment Q (Stone, IAEA, INDC(NDS)-0833, 2021). A site's number counts its element's sites in the structure's order.", "Spin–orbit coupling is left out, which can move the gradients at and beside W. In our tests it moved some heavy elements' by next to nothing, and Bi's in Bi₂Se₃ by over half.", "We haven't compared a gradient at W1, W2 and W3 with measurement, so the known error doesn't cover it."], "caution": "Some of these results are doubtful; see the notes after them.", "values": {"sites": {"V1": {"Vzz_1e21_V_per_m2": 0.8, "asymmetry": 0.84, "Vzz_axis": "at 55° to its shortest bond (to Mo)", "isotope": "51V", "quadrupole_coupling_size_MHz": 1.01, "highest_NQR_line_MHz": 0.2}, "V2": {"Vzz_1e21_V_per_m2": 0.49, "asymmetry": 0.15, "Vzz_axis": "towards a neighbouring V", "isotope": "51V", "quadrupole_coupling_size_MHz": 0.613, "highest_NQR_line_MHz": 0.131}, "W1": {"Vzz_1e21_V_per_m2": -5.82, "asymmetry": 0.08}, "W2": {"Vzz_1e21_V_per_m2": -3.03, "asymmetry": 0.01}, "W3": {"Vzz_1e21_V_per_m2": -4.49, "asymmetry": 0.64}, "Mo": {"Vzz_1e21_V_per_m2": null}}}, "structure": {"cell": {"a": 27.793, "b": 4.359, "c": 2.707, "beta": 93.77}, "sites": [["V", "4i", 0.1815, 0, 0.457], ["V", "4i", 0.4558, 0, 0.6337], ["W", "2a", 0, 0, 0], ["W", "4i", 0.273, 0, 0.1837], ["W", "4i", 0.3642, 0, 0.9121], ["Mo", "4i", 0.0906, 0, 0.7268]], "relaxed_in": "r²SCAN", "starting_structure": "a calculated one from the Alexandria database"}, "ground_state": {"method": "r²SCAN", "program": "dft", "energy_above_hull_meV_per_atom": 10, "magnetic_order": "none"}, "notes_on_the_results": {"notes": ["In 10²¹ V/m², Vzz comes out as −0.14 (asymmetry 0.20) at Mo. That isn't given as a value, since it changes much with the k-points.", "At V1, a coarser mesh of k-points changes the gradient by 11%.", "At V2, a coarser mesh of k-points changes the gradient by 13%.", "By Löwdin's projections, V1's d orbitals hold 3.92 electrons, and dxy + dx²−y² − (dxz + dyz)/2 − dz² is +0.02, with z along the axis of Vzz; V2's d orbitals hold 3.93 electrons, and dxy + dx²−y² − (dxz + dyz)/2 − dz² is 0.00, with z along the axis of Vzz. These counts move charge from anions to cations, so they compare only between sites with like neighbours, and to about 0.03 electron. A positive imbalance makes Vzz more positive, but uneven p orbitals, which aren't counted, often outweigh it.", "At W1, W2 and W3, a coarser mesh of k-points may change the gradient by up to a quarter, or by 0.04 × 10²¹ V/m² where it is small.", "Where the asymmetry is near 1, Vzz's sign and axis say little."]}, "run_times": {"this_property": ["r²SCAN single point with electric field gradients, 2 runs (11 atoms): 14 s (560 k-points) and 23 s (1,170 k-points) on 16 vCPUs (AMD EPYC).", "r²SCAN single point (11 atoms, 560 k-points): 21 s on 16 vCPUs (AMD EPYC).", "Together these used 15 vCPU-minutes."]}}